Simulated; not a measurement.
{"formula": "TlCdPuCl6", "space_group": "P-31c", "property": "relaxed structure and formation energy", "method": {"name": "r²SCAN+rVV10", "program": "dft", "known_error": "On compounds of Pa to Cm in our tests, with or without rVV10, it missed over 50 measured formation enthalpies by 0.07 to 0.08 eV per atom and 147 volumes by 2.2% on average."}, "notes": ["A learned potential took the relaxation's first steps, and DFT finished it. No distortion of lower symmetry was looked for, except any that an order of spins or orbitals brings, so the crystal may be unstable against one.", "The values with spin–orbit coupling rest on a further run, with no atom moved and the spins started along c. All the others leave it out. With Pa to Cm we haven't tested the coupling's effect on the formation energy against measurement, and it can differ much between functionals and between programs.", "The hull is built from a list of measured and predicted phases of these elements, in the same method. Most of those were relaxed by a learned potential and then loosely by DFT, which in a few left the potential's cell as it was.", "In our tests the cohesive energies of Th to Cm missed by up to 1 eV per atom.", "Without spin–orbit coupling, which lowers free atoms of Tl, Pb, Bi and Po, the cohesive energy is too high.", "The density takes Pu's mass number as 244.", "Our list of phases has no other structure of this formula, so none was compared.", "A partly filled 5f shell has several states in r²SCAN, and a calculation can end in one that is up to 0.1 eV per atom above the lowest, with another gap and another ranking of the magnetic orders.", "The moments on plutonium are the spins alone, without the orbital moment, which opposes the spin and is usually as large or larger. The real moments on plutonium, and their order, may be quite different, or they may vanish. With five 5f electrons plutonium's real moment is about 1 μB at most, and with six it is zero, so a larger spin here doesn't mean a larger real moment.", "Plutonium has no stable isotope, so this crystal is radioactive.", "With spin–orbit coupling a gap in r²SCAN+rVV10 is usually too narrow, so it needn't be nearer the real one than the gap without.", "r²SCAN+rVV10 can choose the wrong magnetic order, or give one to a crystal that really has none."], "caution": "Some of these results are doubtful; see the notes after them.", "values": {"formation_energy_eV_per_atom": -1.816, "energy_above_hull_meV_per_atom": 68, "cohesive_energy_eV_per_atom": 3.51, "band_gap_eV": 1.11, "gap_is_direct": true, "least_direct_gap_eV": 1.11, "density_g_per_cm3": 4.6, "volume_Å3_per_atom": 31.03, "magnetic_order": "ferromagnetic", "kind_of_order_is_decided_in_this_method": false, "net_moment_μB_per_formula_unit": 5.0, "formation_energy_with_spin_orbit_eV_per_atom": -1.782, "band_gap_with_spin_orbit_eV": 0.96, "dimensions_of_bonding": 3, "is_polar": false, "nearest_neighbours_Å": {"Cd–Cl": 2.63, "Pu–Cl": 2.73, "Tl–Cl": 3.15}, "neighbours": {"Tl": "6 Cl at 3.15 Å [TlCl₆ octahedron]", "Cd": "6 Cl at 2.63 Å [CdCl₆ octahedron, angles 84 to 97°]", "Pu": "6 Cl at 2.73 Å [PuCl₆ octahedron, angles 80 to 97°]", "Cl": "1 Cd at 2.63 Å, 1 Pu at 2.73 Å and 1 Tl at 3.15 Å"}, "lowest_mixture_of_other_formulas": [{"formula": "TlCdCl3", "space_group": "Pnma", "share_of_atoms": 0.556, "formation_energy_eV_per_atom": -1.38, "structure_is_from": "the Materials Project"}, {"formula": "PuCl3", "space_group": "P6_3/m", "share_of_atoms": 0.444, "formation_energy_eV_per_atom": -2.514, "structure_is_from": "the Materials Project"}], "energy_above_that_mixture_meV_per_atom": 68}, "structure": {"cell": {"a": 7.004, "c": 13.148}, "sites": [["Tl", "2b", 0, 0, 0], ["Cd", "2c", "1/3", "2/3", 0.25], ["Pu", "2d", "2/3", "1/3", 0.25], ["Cl", "12i", 0.0104, 0.3778, 0.1344]], "relaxed_in": "r²SCAN+rVV10", "before_relaxation": {"source": "a calculated one from the Alexandria database", "space_group": "P-31c", "cell": {"a": 7.093, "c": 13.792}, "sites": [["Tl", "2b", 0, 0, 0], ["Cd", "2c", "1/3", "2/3", 0.25], ["Pu", "2d", "2/3", "1/3", 0.25], ["Cl", "12i", 0.0066, 0.373, 0.1407]]}}, "notes_on_the_results": {"notes": ["Through its 6 Cl, Tl shares corners with 6 Cd and 6 Pu. Through its 6 Cl, Cd shares edges with 3 Pu, and corners with 6 Tl. Through its 6 Cl, Pu shares edges with 3 Cd, and corners with 6 Tl.", "The formation energy is relative to hcp Tl, hcp Cd, distorted δ-Pu (not its usual form, antiferromagnetic in r²SCAN+rVV10, unlike the real metal) and Cl₂ molecules.", "The magnetic order is undecided, since the lowest states are too close to rank with confidence. The spins lie 7.0 Å or more apart and hardly couple, so they would be paramagnetic at all but the lowest temperatures.", "A distortion to a lower symmetry strains the crystal by up to 0.4% and shifts atoms by up to 0.03 Å, which is averaged out in the structure that is given.", "The band gap is direct, at M. Both edges of the gap belong to the majority spin. The valence bands are as high at L, to within 0.01 eV. r²SCAN puts the filled 5f levels of plutonium too high and the empty ones too low, so the real gap may be much wider than r²SCAN's, as it was by 1.5 to 2 eV in our tests of three dioxides."]}, "run_times": {"relaxation_and_ground_state": ["The learned potential PET-OMat, first guess at the structure, which DFT may not use (18 atoms): 12 s on 4 vCPUs (AMD EPYC).", "r²SCAN+rVV10 single point, 19 runs (spin-polarised): from 26 s (18 atoms, 32 k-points) to 3.1 min (18 atoms, 75 k-points) on 16 vCPUs, summing to 22 min.", "r²SCAN+rVV10 single point (18 atoms, 32 k-points, spin-polarised, light settings): 87 s on 4 vCPUs (Intel Xeon).", "r²SCAN+rVV10 relaxation, 5 runs (spin-polarised): from 40 s (18 atoms, 75 k-points, 2 steps) to 13 min (36 atoms, 48 k-points, 2 steps) on 16 vCPUs, summing to 26 min.", "r²SCAN+rVV10 relaxation (36 atoms, 12 k-points, spin-polarised, 10 steps): 35 min on 32 vCPUs (Intel Xeon).", "r²SCAN+rVV10 relaxation, with its SCF unconverged (36 atoms, 12 k-points, spin-polarised): 6.2 min on 16 vCPUs (Intel Xeon).", "r²SCAN+rVV10 single point with band energies, 3 runs (18 atoms, spin-polarised): from 33 s (12 k-points, bands at 16 k-points) to 3.9 min (75 k-points, bands at 57 k-points) on 16 vCPUs, summing to 6.4 min.", "r²SCAN+rVV10+SOC single point with band energies, 2 runs (18 atoms, 12 k-points): 6.9 min (bands at 16 k-points) and 17 min (with a search for the band edges over many further k-points) on 16 vCPUs.", "Together these used 42 vCPU-hours."]}}